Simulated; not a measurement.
{"step": "Rh(acac)(cod)* → Rh(cod)* + acac*", "covered_by": "CH3*, 4 in the cell, or 2.5 a nm²", "abbreviations": {"acac": "acetylacetonate, C5H7O2", "cod": "1,5-cyclooctadiene, C8H12"}, "face": "Rh(111)", "about": "Part of a network of reactions for the thermal atomic layer deposition of Rh on itself. The slab was cut from the crystal at rev-vdW-DF2's lattice (a = 3.811 Å), and is 6.6 Å thick, with its lowest 50% of atoms held. In rev-vdW-DF2's tests of this slab with Cl, CO and an adatom, a finer k-mesh than the energies' moved an energy of adsorption by up to 0.01 eV (0.6%), a wider cell (where the site was the same) by 0.04 eV (2.1%), and more held layers by 0.06 eV (3.0%), where the percentages are of those energies' mean size. The clean slab has no moment in rev-vdW-DF2, but r²SCAN+rVV10 has a magnetic state that is 3 meV an atom lower, which isn't used.", "method": "Plane-wave PAW DFT in our DFT code. rev-vdW-DF2 made the structures and vibrations, from starts that learned potentials proposed, and r²SCAN+rVV10, optB88-vdW and RPBE are single points on those structures. optB88-vdW is close kin to rev-vdW-DF2, so their agreement shows little. RPBE has no dispersion, so it binds large fragments too weakly, to the slab and to each other. A star marks what is adsorbed. Energies are electronic, with no zero-point energy unless they say so. PET-MAD ran with D3 dispersion. The slab is Rh100, with its lowest 50 atoms held, in a cell of 1.57 nm² by 25 Å, with a dipole correction. Its k-mesh is 2×2 shifted for structures and 3×3 for energies, which are extrapolated from a Gaussian smearing of 0.2 eV. Each energy had a search for lower electronic states. rev-vdW-DF2's also tested for a magnet, and the other methods have spin only where it found one. In a bond or a structure the slab's atoms are marked (s) and the layer's (l), and z is from the slab's highest atom under the layer alone. Atoms count as bonded within 1.22 times the sum of their covalent radii plus 0.1 Å, and hollows of different stacking aren't told apart. Wavenumbers are with the slab held still, so by the reduced mass the stretch of a bond to one of its atoms is too low, by up to about half where that atom is much the lighter. The layer is held still too, so the stretch of a heavy atom's bond to one of its light atoms can be several times too low. The layer's copies are spectators, and whatever the equation names is added to them. Every structure has that same count, which stay whole on the slab but are arranged anew, and its energy is taken against the layer alone, as its own search arranged it, which needn't be the lowest way. What is added can squeeze the spectators into the rest of a small cell, which can cost more than on a wide face at this coverage. Only a metal atom that is added, bare or in a complex, may bond to spectators, and not if one of its ligands is their like. Any other bond to one counts as another species, and so as another step. Whether such a layer would form, or last at a process's temperature, isn't tested here. Each reactant and product is at its lowest found, in a cell of its own with the whole layer. But Rh(acac)(cod)* was sought by landing the free molecule, so a lower form may lie behind a barrier. A path may pass through such a form, and the values still count from the given one.", "the_layer_alone_in_rev-vdW-DF2": {"copies_by_their_bonds": {"C to 3 Rh": 4}}, "search": "The learned potential PET-MAD began 32 scans, tried tops in 112 further arrangements of the spectators, and refined the lowest. DFT tried 3 of its lowest paths, and a lower one may exist. Moves between sites, of the spectators too, are taken to be faster than the step.", "known_errors": ["Against 15 barriers of small molecules on Ru, Rh, Ir and NiAl, derived from measurements (three are those of functionals that match molecular beams, one of them RPBE), the mean absolute error was 0.41 eV (46% of the mean size) in rev-vdW-DF2, 0.50 (55%) in r²SCAN+rVV10, 0.35 (39%) in optB88-vdW and 0.16 (18%) in RPBE. On average rev-vdW-DF2 put the 7 from the gas 0.56 eV (77%) too low, the 5 splittings on the surface 0.29 eV (31%) too low and the 3 recombinations 0.28 eV (22%) too high. In rev-vdW-DF2, 29 differences between them of over 0.2 eV (0.87 on average) were 58% off, and 86% had the right sign. So rev-vdW-DF2 missed our pass mark (0.2 eV and 25%, with differences under 50% off and 85% right in sign). RPBE met it. Trends between faces are barely tested. No measured case had a halogen, a precursor or a large ligand, or was on Mo or a silicide.", "In all 26 whole reactions that were checked against tabulated enthalpies (of metal halides, carbonyls and RuO₄), all four methods put the way from the gaseous precursor to the film too far uphill, by a mean 1.6 to 1.9 eV a molecule (47% to 57% of the mean size). Their spread doesn't show this error, and how it's shared among the steps is unknown.", "That check is of clean faces. Among spectators only two values were checked, water's binding among O on Ru and CO's barrier to burning among O on Rh (with 0.44 of a layer, against the measured 0.5), and the mean absolute error was 0.18 eV (20% of the mean size) in rev-vdW-DF2, 0.33 (37%) in r²SCAN+rVV10, 0.18 (21%) in optB88-vdW and 0.27 (30%) in RPBE. These are too few for a pass.", "A lower arrangement may exist. A fragment that is no step's reactant has seldom had such a start.", "Of 161 random states and tops on covered faces, a search twice as long from another seed found one lower by over 0.1 eV for 29 (18%), by 1.12 eV at most, and only a higher one for 25. It found one for 1 of the 2 that had none.", "In 14 random cases with no spin in the narrower cells, VASP's r²SCAN+rVV10 gave the saddles' heights over their two ends within 0.008 eV of this program's on average (1.0% of their mean size), and 0.04 eV at worst."], "outcome": "The top is a saddle that was converged on DFT's forces, with a negative curvature along its mode. DFT relaxations from its two sides gave the structures before and after it. Those could stop at 0.05 eV/Å, so either may be a shelf and no true minimum. It's the highest point of a path of several stages, not all of which DFT followed. The reactants are still whole on both sides of this saddle, so it only changes how they're bound. ", "top_above_the_reactants_eV": {"covered": {"rev-vdW-DF2": 0.5, "r²SCAN+rVV10": 0.58, "optB88-vdW": 0.54, "RPBE": 0.46, "range": "0.12 eV, 23% of their mean size (0.08 eV without RPBE)"}, "clean": {"rev-vdW-DF2": 0.35, "r²SCAN+rVV10": 0.48, "optB88-vdW": 0.36, "RPBE": 0.08}}, "top_above_the_free_molecule_eV": {"covered": {"rev-vdW-DF2": -2.02, "r²SCAN+rVV10": -2.38, "optB88-vdW": -2.59, "RPBE": 0.76, "range": "3.35 eV, 173% of their mean size (0.57 eV without RPBE)", "signs": "differ, but only by RPBE's"}, "clean": {"rev-vdW-DF2": -2.33, "r²SCAN+rVV10": -2.9, "optB88-vdW": -2.38, "RPBE": 0.59}}, "rise_of_the_top_from_the_clean_face_eV": {"rev-vdW-DF2": 0.31, "r²SCAN+rVV10": 0.52, "optB88-vdW": -0.21, "RPBE": 0.17, "range": "0.73 eV, 241% of their mean size (0.73 eV without RPBE)", "signs": "differ"}, "rates": {"about": "By transition-state theory, at kT/h over the highest in free energy of the top and the two sides, with no tunnelling, diffusion or count of equivalent paths. Where two fragments meet, a constant is per site, and is to be multiplied by both coverages. The adsorbate's atoms vibrate harmonically on a rigid slab, with imaginary modes and those under 50 cm⁻¹ raised to that, which understates the entropy of what is loosely bound. They leave out the layer's own vibrations and the entropy of its arrangements. The products apart have no energy here, so no rise to them is counted.", "°C": [200, 300, 400], "forward": {"rev-vdW-DF2_zero_point_change_to_the_top_eV": -0.04, "rev-vdW-DF2_prefactor_over_the_top_at_300_°C_per_s": "1.9e+13", "log10_rate_constant_per_s": {"rev-vdW-DF2": [8.3, 9.2, 9.9], "r²SCAN+rVV10": [7.4, 8.5, 9.3], "optB88-vdW": [7.9, 8.9, 9.6], "RPBE": [8.6, 9.5, 10.1], "range": [1.2, 1.0, 0.8], "range_without_RPBE": [0.9, 0.7, 0.6]}}, "from_the_gas": {"about": "Of an ideal gas that is trapped at every collision, and then either leaves or takes this step, on 15 sites a nm². It assumes a free way to where the path begins, which may be a ready hole in the layer, so the real chance may be orders of magnitude lower.", "collisions_per_site_and_s_at_10_Pa": [4600.0, 4200.0, 3800.0], "log10_chance_per_collision_if_the_way_in_is_free": {"rev-vdW-DF2": [0.0, 0.0, 0.0], "r²SCAN+rVV10": [0.0, 0.0, 0.0], "optB88-vdW": [0.0, 0.0, 0.0], "RPBE": [-14.7, -13.3, -12.3], "range": [14.7, 13.3, 12.3], "range_without_RPBE": [0.0, 0.0, 0.0]}}}, "in_rev-vdW-DF2": {"apart": {"Rh(acac)(cod)*": "Rh to 2 Rh; C to 1 Rh (×3); O to 1 Rh (×2)"}, "along_the_path": {"before": {"eV_against_the_top_on_the_structures_mesh": -0.44, "parting_Rh1–O15_Å": 2.12, "bonded": "Rh to 2 Rh; C to 1 Rh (×3); O to 1 Rh (×2)"}, "top": {"eV_against_the_top_on_the_structures_mesh": 0.0, "parting_Rh1–O15_Å": 2.42, "bonded": "Rh to 3 Rh; C to 1 Rh (×3); O to 1 Rh (×2)"}, "after": {"eV_against_the_top_on_the_structures_mesh": -0.05, "parting_Rh1–O15_Å": 2.42, "bonded": "Rh to 3 Rh; C to 1 Rh (×3); O to 1 Rh (×2)"}}, "at_the_top": {"bonds_to_the_slab_Å": {"Rh1–Rh(s)": [2.64, 2.81, 2.84], "C6–Rh(s)": [2.17], "O7–Rh(s)": [2.1], "C8–Rh(s)": [2.23], "C10–Rh(s)": [2.13], "O15–Rh(s)": [2.17]}, "own_bonds_Å": {"C2–C6": 1.51, "C6–O7": 1.35, "C6–C8": 1.45, "C8–C10": 1.47, "C10–C11": 1.51, "C10–O15": 1.38, "Rh1–C16": 2.17, "Rh1–C18": 2.16, "C16–C18": 1.41, "C18–C20": 1.51, "C20–C23": 1.53, "Rh1–C26": 2.14, "C23–C26": 1.52, "Rh1–C28": 2.09, "C26–C28": 1.42, "C28–C30": 1.51, "C16–C33": 1.52, "C30–C33": 1.54}, "bader_charge_e": -0.4, "bader_charges_e": {"Rh1": 0.46, "C2": 0.02, "C6": 0.56, "O7": -1.02, "C8": -0.1, "C10": 0.48, "C11": 0.03, "O15": -1.0, "C16": -0.09, "C18": -0.06, "C20": 0.05, "C23": 0.05, "C26": -0.08, "C28": -0.07, "C30": 0.05, "C33": 0.05}, "work_function_eV": {"the_layer_alone": 4.51, "with_it": 4.12}, "wavenumbers_cm-1": "58i 43 56 66 79 88 101 124 146 166 167 174 192 212 226 234 240 263 273 291 314 329 337 360 372 401 429 467 472 480 494 528 555 619 658 671 759 773 787 808 817 828 843 856 871 878 931 934 961 968 974 981 987 991 992 1054 1070 1071 1132 1145 1147 1161 1188 1196 1207 1223 1248 1275 1284 1309 1316 1330 1336 1338 1351 1383 1394 1404 1406 1409 1411 1415 1432 1436 1455 1461 2730 2887 2893 2893 2894 2933 2937 2942 2951 2957 2970 2975 2991 3013 3015 3032 3033 3034 3055", "to_the_nearest_spectators_Å": ["H4–H(l) 2.22", "H4–H(l) 2.25", "H22–H(l) 2.49"], "structure_Å": "Rh1 0.00 0.00 2.25; C2 -2.30 4.25 2.91; H3 -1.93 4.09 3.94; H4 -1.67 5.03 2.45; H5 -3.33 4.63 2.94; C6 -2.19 2.96 2.13; O7 -0.92 2.52 1.97; C8 -3.36 2.11 2.09; H9 -4.25 2.57 2.53; C10 -3.49 0.64 2.02; C11 -4.45 0.00 3.00; H12 -3.99 0.00 4.01; H13 -4.65 -1.04 2.71; H14 -5.40 0.55 3.05; O15 -2.37 -0.13 1.79; C16 -0.03 0.84 4.25; H17 -0.91 1.49 4.27; C18 1.10 1.32 3.55; H19 0.99 2.31 3.09; C20 2.52 0.86 3.73; H21 2.97 1.31 4.63; H22 3.10 1.24 2.87; C23 2.64 -0.67 3.75; H24 3.63 -0.97 3.37; H25 2.56 -1.07 4.77; C26 1.57 -1.31 2.87; H27 1.99 -1.88 2.02; C28 0.30 -1.78 3.31; H29 -0.13 -2.59 2.72; C30 -0.25 -1.64 4.70; H31 -1.34 -1.80 4.65; H32 0.15 -2.44 5.35; C33 0.02 -0.25 5.31; H34 1.00 -0.23 5.83; H35 -0.73 -0.03 6.08; Rh(s) -0.21 -1.65 -0.01; Rh(s) -1.54 0.63 -0.06; Rh(s) 1.17 0.67 -0.03; Rh(s) -2.97 3.04 0.10; Rh(s) -0.25 2.99 0.04; Rh(s) -4.30 0.68 0.04; H(l) 0.53 4.77 2.58; H(l) -0.77 7.09 2.61; H(l) 4.30 3.40 2.59"}}, "notes": ["On the clean face, the Rh–O distance is already 2.63 Å in the minimum before the saddle, which is past what counts as a bond.", "In RPBE the reactant lies above the free molecule at this structure, so barriers and rates from that state mean little there."], "doubts": ["The barrier to getting through the layer from the gas has no estimate here, and may be what limits this step."], "run_times": ["a search for a fragment's layers with the learned potential PET-MAD (200 atoms): 8,396 s on 16 vCPUs (Intel Xeon).", "anneals by molecular dynamics, and relaxations with a learned potential, and not DFT (116 atoms): 115 s on one shared H100.", "relaxations with a learned potential, and not DFT (116 atoms): 1 s on one shared H100.", "rev-vdW-DF2 relaxation of a slab in our DFT code, 5 runs (116 atoms): 98 to 669 s each on 16 vCPUs (AMD EPYC, Intel Xeon).", "rev-vdW-DF2 single point on a slab in our DFT code, with a search for lower electronic states, 4 runs (116 to 151 atoms): 235 to 2,459 s each on 16 vCPUs (AMD EPYC, Intel Xeon).", "a search for a fragment's poses with the learned potential PET-MAD (135 atoms): 2,110 s on 16 vCPUs (AMD EPYC).", "a search for a step's saddles with the learned potential PET-MAD, 2 runs (135 to 151 atoms): 2,506 to 4,773 s each on 16 vCPUs (AMD EPYC, Intel Xeon).", "a search for a fragment's poses among spectators with the learned potential PET-MAD (151 atoms): 2,596 s on 16 vCPUs (AMD EPYC).", "rev-vdW-DF2 search for a saddle and its ends in our DFT code, with the learned potential PET-MAD choosing the steps (151 atoms): 15,971 s on 16 vCPUs (Intel Xeon).", "r²SCAN+rVV10 single point on a slab in our DFT code, with a search for lower electronic states, 2 runs (116 to 151 atoms): 514 to 2,014 s each on 16 vCPUs (Intel Xeon).", "optB88-vdW single point on a slab in our DFT code, with a search for lower electronic states, 2 runs (116 to 151 atoms): 125 to 163 s each on 16 vCPUs (AMD EPYC).", "RPBE single point on a slab in our DFT code, with a search for lower electronic states, 2 runs (116 to 151 atoms): 161 to 366 s each on 16 vCPUs (Intel Xeon).", "rev-vdW-DF2 force constants of an adsorbate by finite differences in our DFT code, 6 runs (151 atoms): 1,462 to 2,294 s each on 16 vCPUs (AMD EPYC)."]}